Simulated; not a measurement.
{"formula": "K5La4Si4O16F", "space_group": "I-4", "property": "large polarons", "method": {"name": "r²SCAN, by Fröhlich's model and Feynman's solution of it, from the band masses, the Born charges and the vibrations at Γ", "program": "dft", "known_error": "In our tests on six simple semiconductors and halides, the electrons' coupling lay within 20% of the value that follows from measurements in five (listed by Devreese, arXiv:cond-mat/0004497) and was half of it in CuCl (whose measured phonon we took from memory), and holes, edges of d or f bands and compounds of Pb, Bi or Po weren't tested."}, "notes": ["Masses are in electron masses, at the polar phonons' energy from each band edge, and α is the Fröhlich coupling. The model leaves out short-range forces, which can trap a carrier whatever its α.", "Here k is in the reciprocal vectors of the cell that is given.", "The remaining notes are on the crystal's structure and ground state.", "The gap in r²SCAN is typically 20 to 30% too narrow, by our tests."], "structure": {"cell": {"a": 12.515, "c": 5.537}, "sites": [["K", "2a", 0, 0, 0], ["K", "8g", 0.0928, 0.3971, 0.4996], ["La", "8g", 0.1179, 0.8147, 0.5141], ["Si", "8g", 0.1035, 0.2456, 0.0078], ["O", "8g", 0.0364, 0.2062, 0.245], ["O", "8g", 0.0494, 0.199, 0.7608], ["O", "8g", 0.1149, 0.3758, 0.9963], ["O", "8g", 0.1995, 0.7752, 0.9549], ["F", "2b", 0, 0, 0.5]], "relaxed_in": "r²SCAN", "starting_structure": "a calculated one from the Materials Project"}, "values": {"electron_frohlich_coupling": 26.4, "electron_polaron_binding_meV": null, "electron_polaron_mass_m_e": null, "hole_frohlich_coupling": null, "hole_polaron_binding_meV": null, "hole_polaron_mass_m_e": null, "mean_longitudinal_polar_phonon_meV": 53}, "ground_state": {"method": "r²SCAN", "program": "dft", "energy_above_hull_meV_per_atom": 0, "magnetic_order": "none"}, "notes_on_the_results": {"notes": ["ε∞ is 3.11 and ε₀ is 12.2, and 1/ε∞ − 1/ε₀, as a mean over directions, is 0.239. The longitudinal polar modes that screen most lie between 40 and 121 meV. One mean stands for them only roughly.", "Electrons, at the zone-boundary point k = (1, 0, 0): the conductivity mass is 25, and α uses ⟨√m⟩² = 45. Summed over the polar modes, α is 26.39, and with a mean phonon of 53 meV the length √(ħ/2mω) is 1.3 Å. The polaron is bound by 4070 meV, and its mass is 550000. With the band's anisotropy, the coupling is taken to add to the polaron's mass as α = 32.84 would in a round band. By direction and band, the masses run from about 14 to 180 or more, so one mass stands for them only roughly. The polaron's binding and mass count as no value, since so strongly coupled a carrier may well trap itself and hop, which a large polaron's model doesn't describe.", "Holes, at Γ: the conductivity mass is 0.73, and α uses ⟨√m⟩² = 6.6. Summed over the polar modes, α is 10.26, and with a mean phonon of 53 meV the length √(ħ/2mω) is 3.3 Å. The polaron is bound by 738 meV, and its mass is 7.6. With the band's anisotropy, the coupling is taken to add to the polaron's mass as α = 6.58 would in a round band. By direction and band, the masses run from about 4.1 to 18 or more, so one mass stands for them only roughly. The polaron's binding and mass are unsure, since so strongly coupled a carrier may well trap itself and hop, which a large polaron's model doesn't describe. None of these numbers for the holes counts as a value, since in some directions their band turns back short of the energy at which its mass is fitted, which can make the conductivity mass several times too light, and since in r²SCAN another valley at a point near k = (0.5, 0.5, 0.26), or a flat stretch of the band, lies within 0.05 eV of their edge, and the model leaves that out."]}, "run_times": {"this_property": ["r²SCAN DFPT Γ-point phonons, permittivity and Born charges with their ground state (30 atoms, 24 k-points, further k-points of its own for the field's response): 75 s on 16 vCPUs (AMD EPYC).", "r²SCAN single point with band energies, 3 runs (30 atoms, 24 k-points): from 12 s (bands at 15 k-points) to 25 s (bands at 49 k-points) on 16 vCPUs (AMD EPYC), summing to 60 s.", "r²SCAN single point with band energies (30 atoms, 24 k-points, bands at 9 k-points): 25 s on 4 vCPUs (AMD EPYC).", "Together these used 38 vCPU-minutes."]}}